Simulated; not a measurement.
{"formula": "CaPb3S4", "space_group": "Cmmm", "property": "refractive index and optical absorption", "method": {"name": "r²SCAN with spin–orbit coupling, by independent particles, with the shift that would give HSE06's gap without the coupling, and without excitons, local fields or phonons", "program": "dft", "known_error": "In our tests it missed 15 measured gaps of compounds of Tl, Pb or Bi by 0.4 eV on average, mostly too low, and eight refractive indices were 4% too high."}, "notes": ["Each transition is smeared by 0.1 eV, which limits how well an onset is placed.", "The remaining notes are on the crystal's structure and ground state.", "The ground state's two gaps alone don't show whether spin–orbit coupling has inverted the bands.", "Without spin–orbit coupling, the gap in r²SCAN+rVV10 of a compound of Pb, Bi or Po can be far wider than the real one, as it is in PbTe and Bi₂Te₃.", "With spin–orbit coupling a gap in r²SCAN+rVV10 is usually too narrow, unless the bands are inverted, so it needn't be nearer the real one than the gap without."], "values": {"refractive_index_at_long_wavelengths": 3.6, "electronic_permittivity": 12.9, "refractive_index_at_589_nm": 3.85, "refractive_index_at_589_nm_by_polarisation": {"along a": 3.84, "along b": 3.92, "along c": 3.81}, "birefringence_at_long_wavelengths": 0.076, "birefringence_at_589_nm": 0.115, "abbe_number": null, "onset_of_direct_absorption_at_1_per_μm_eV": 0.4, "onset_above_band_gap_eV": 0.04, "onset_of_direct_absorption_at_10_per_μm_eV": 1.66, "direct_absorption_at_589_nm_per_μm": 18, "efficiency_of_an_ideal_solar_cell_0.5_μm_thick_by_direct_absorption_percent": 7.0}, "structure": {"cell": {"a": 8.346, "b": 11.77, "c": 4.151}, "sites": [["Ca", "2a", 0, 0, 0], ["Pb", "2b", 0.5, 0, 0], ["Pb", "4f", 0.25, 0.25, 0.5], ["S", "4h", 0.2391, 0, 0.5], ["S", "4i", 0, 0.2441, 0]], "relaxed_in": "r²SCAN+rVV10", "starting_structure": "a calculated one from the Alexandria database"}, "ground_state": {"method": "r²SCAN+rVV10", "program": "dft", "energy_above_hull_meV_per_atom": 15, "magnetic_order": "none"}, "notes_on_the_results": {"notes": ["Every transition is moved up by 0.16 eV, which without the coupling would make the least direct gap 1.06 eV, as in HSE06. The coupling narrows r²SCAN's least direct gap by 0.66 eV, to 0.24 eV, which the shift makes 0.40 eV. It narrows r²SCAN's band gap by 0.65 eV, and the same change turns the 1.02 eV in HSE06 into 0.36 eV.", "All polarisations reach 1 per μm together, at 0.40 eV.", "Up to 7 eV, the mean ε₂, smoothed by 0.1 eV, has peaks of 2.0 at 0.8 eV and 19 at 3.6 eV.", "Light of 589 nm lies above the direct gap, so the index there is the real part of a complex one, which we haven't tested and which can change fast with the wavelength. The mean index doesn't rise from 656 nm to 486, where it is 3.99 and 3.98, so it has no Abbe number.", "Sunlight (AM1.5G) offers 67.4 mA/cm² above the band gap of 0.36 eV, of which a film 500 nm thick on a mirror, with no reflection at its front, absorbs 60.9. With only the radiative loss of a perfect absorber with that gap, a film's efficiency would be 7.0%.", "Without the coupling, by the same functional and shift, absorption would reach 1 per μm at 1.25 eV, which is 0.23 eV above its band gap of 1.02 eV; the spread between polarisations would be 0.28 eV; at 589 nm the absorption would be 6.6 per μm and the index 3.69; a film's efficiency would be 24.1%."]}, "run_times": {"this_property": ["r²SCAN single point, 2 runs (8 atoms): 8 s (54 k-points) and 14 s (225 k-points) on 4 vCPUs (Intel Xeon).", "r²SCAN single point with band energies (8 atoms, 120 k-points, bands at 124 k-points): 10 s on 16 vCPUs (Intel Xeon).", "r²SCAN single point with band energies (8 atoms, 120 k-points, bands at 8 k-points): 11 s on 4 vCPUs (Intel Xeon).", "HSE06 single point with band energies (8 atoms, 105 k-points, bands at 1 k-point): 30 s on 16 vCPUs (Intel Xeon).", "r²SCAN+SOC single point with band energies (8 atoms, 80 k-points, with a search for the band edges over many further k-points): 8 s on 16 vCPUs (AMD EPYC).", "r²SCAN+SOC ground state and band symmetries (8 atoms, 96 k-points): 34 s on 16 vCPUs (Intel Xeon).", "r²SCAN+SOC single point with independent-particle optics (8 atoms, 150 k-points, 4,050-point k-mesh for the optics, 162 bands): 6.6 min on 16 vCPUs (Intel Xeon).", "r²SCAN single point with independent-particle optics (8 atoms, 150 k-points, 4,050-point k-mesh for the optics, 81 bands): 61 s on 16 vCPUs (Intel Xeon).", "r²SCAN single point with independent-particle optics (8 atoms, 144 k-points, 72-point k-mesh for the optics, 81 bands, k·p interpolation between the k-points): 47 s on 4 vCPUs (Intel Xeon).", "Together these used 2.5 vCPU-hours."]}}